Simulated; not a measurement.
{"formula": "AgInTeSe", "space_group": "R3m", "property": "relaxed structure and formation energy", "method": {"name": "r²SCAN+rVV10", "program": "dft"}, "notes": ["A learned potential took the relaxation's first steps, and DFT finished it. No distortion of lower symmetry was looked for, except any that an order of spins or orbitals brings, so the crystal may be unstable against one.", "The values with spin–orbit coupling rest on a further run, with no atom moved. All the others leave it out.", "The hull is built from a list of measured and predicted phases of these elements, in the same method. Most of those were relaxed by a learned potential and then loosely by DFT, which in a few left the potential's cell as it was.", "In our tests the cohesive energies of 22 transition metals missed by 0.4 eV per atom on average, and a compound carries its elements' errors in proportion.", "The states at the Fermi level are averaged over about 0.1 eV.", "The formation energy is relative to fcc Ag, fcc In, trigonal Te and trigonal Se.", "r²SCAN+rVV10 puts Cu's and Ag's filled d levels too high, so such a compound's gap is typically 0.6 to 1.1 eV too narrow, and can close."], "values": {"formation_energy_eV_per_atom": -0.307, "energy_above_hull_meV_per_atom": 105, "cohesive_energy_eV_per_atom": 3.06, "band_gap_eV": 0.0, "states_at_fermi_level_per_eV_per_atom": 0.23, "unenhanced_sommerfeld_coefficient_mJ_per_K2_per_mol_of_atoms": 0.54, "density_g_per_cm3": 5.79, "volume_Å3_per_atom": 30.75, "magnetic_order": "none", "formation_energy_with_spin_orbit_eV_per_atom": -0.306, "band_gap_with_spin_orbit_eV": 0.0, "states_at_fermi_level_with_spin_orbit_per_eV_per_atom": 0.17, "dimensions_of_bonding": 3, "is_polar": true, "nearest_neighbours_Å": {"Ag–Te": 2.68, "Ag–Se": 2.71, "In–Te": 2.73}, "neighbours": {"Ag": "3 Te at 2.68 Å and 1 Se at 2.71 Å [AgTe₃Se tetrahedron, angles 106 to 113°]", "In": "1 Te at 2.73 Å and 3 Se at 2.75 Å [InTeSe₃ tetrahedron]", "Te": "3 Ag at 2.68 Å and 1 In at 2.73 Å", "Se": "1 Ag at 2.71 Å and 3 In at 2.75 Å"}, "lowest_mixture_of_other_formulas": [{"formula": "AgIn3Se5", "space_group": "P1", "share_of_atoms": 0.45, "formation_energy_eV_per_atom": -0.6, "structure_is_by_analogy": true}, {"formula": "AgInTe2", "space_group": "I-42d", "share_of_atoms": 0.4, "formation_energy_eV_per_atom": -0.325, "structure_is_from": "the Materials Project"}, {"formula": "Ag2Te", "space_group": "P2_1/c", "share_of_atoms": 0.15, "formation_energy_eV_per_atom": -0.081, "structure_is_from": "the Materials Project"}], "energy_above_that_mixture_meV_per_atom": 105}, "structure": {"cell": {"a": 4.46, "c": 21.423}, "sites": [["Ag", "3a", 0, 0, 0], ["In", "3a", 0, 0, 0.4951], ["Te", "3a", 0, 0, 0.3678], ["Se", "3a", 0, 0, 0.8734]], "relaxed_in": "r²SCAN+rVV10", "before_relaxation": {"source": "a calculated one from the Alexandria database", "space_group": "R3m", "cell": {"a": 4.526, "c": 21.826}, "sites": [["Ag", "3a", 0, 0, 0], ["In", "3a", 0, 0, 0.4946], ["Te", "3a", 0, 0, 0.3673], ["Se", "3a", 0, 0, 0.8733]]}}, "notes_on_the_results": {"notes": ["Through its 3 Te and 1 Se, Ag shares corners with 6 Ag (Ag–Te–Ag 113°) and 6 In. Through its 1 Te and 3 Se, In shares corners with 6 Ag and 6 In (In–Se–In 108°).", "Another structure of this formula, one from the Materials Project in space group I2_12_12_1, lies 93 meV per atom below the crystal. That structure has a formation energy of −0.401 eV per atom and 30.4 Å³ per atom, and is listed with 8 atoms in its primitive cell. On its own mesh of k-points, that structure's gap is 0.5 eV in r²SCAN+rVV10 (a full calculation, which looks between those k-points, may find it up to 1 eV narrower, or closed).", "No lower state came from starting with parallel spins.", "It has no gap, as the valence and conduction bands overlap, by at least 0.45 eV.", "With spin–orbit coupling it has no gap, as the valence and conduction bands overlap by at least 0.23 eV. Without it there is none, as they overlap by at least 0.45 eV. The two overlaps come from different k-points, so a change in them needn't all be the coupling's."], "on_the_method": {"known_error": "On compounds with a large volume per atom in our tests, it missed measured formation enthalpies by 0.06 eV per atom and volumes by 1.7% on average. Its competing phases and elements may have used any of our builds. Put on one zero, their energies agreed within 0.13 meV per atom in nine of ten, but about one magnetic run in fifty ended in another state."}}, "run_times": {"relaxation_and_ground_state": ["The learned potential PET-MAD, first guess at the structure, which DFT may not use (4 atoms): 12 s on 4 vCPUs (AMD EPYC).", "r²SCAN+rVV10 single point, 4 runs (4 atoms): from 7 s (256 k-points, light settings) to 12 s (256 k-points, spin-polarised, light settings) on 4 vCPUs (AMD EPYC), summing to 39 s.", "r²SCAN+rVV10 relaxation (4 atoms, 338 k-points, 5 steps): 18 s on 4 vCPUs (AMD EPYC).", "r²SCAN+rVV10 relaxation (4 atoms, 2,048 k-points, 7 steps): 25 s on 16 vCPUs (AMD EPYC).", "r²SCAN+rVV10 single point with band energies, 3 runs (4 atoms, 392 k-points): from 10 s (bands at 14 k-points) to 20 s (bands at 180 k-points) on 4 vCPUs (AMD EPYC), summing to 40 s.", "r²SCAN+rVV10 single point with band energies (4 atoms, 392 k-points, bands at 664 k-points): 15 s on 16 vCPUs (AMD EPYC).", "r²SCAN+rVV10 single point with density of states (4 atoms, 1,323 k-points): 10 s on 16 vCPUs (AMD EPYC).", "r²SCAN+rVV10+SOC single point with density of states (4 atoms, 1,323 k-points): 26 s on 16 vCPUs (AMD EPYC).", "r²SCAN+rVV10+SOC single point with band energies (4 atoms, 1,323 k-points, bands at 9 k-points): 19 s on 16 vCPUs (AMD EPYC).", "Together these used 33 vCPU-minutes."]}}